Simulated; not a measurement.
{"formula": "EuCrO4(OH)", "space_group": "P2_1/c", "property": "refractive index and optical absorption", "method": {"name": "r²SCAN by independent particles, moved to HSE06's gap, without excitons, local fields, phonons or spin–orbit coupling", "program": "dft", "known_error": "We have no test on magnets, and in our tests on 54 other crystals with direct gaps over 1.2 eV, it missed the refractive index measured below the gap by 3% on average."}, "notes": ["Spin–orbit coupling, which is left out, splits a partly filled f shell, and may change the gap and this spectrum markedly.", "The onsets share the error of HSE06's gap. We have no test on trivalent europium, whose empty 4f level may set the gap, and in our tests on three chalcogenides of divalent europium, whose gaps start from 4f levels, HSE06 was 1 to 1.5 eV narrower than the measured gap.", "The remaining notes are on the crystal's structure and ground state.", "r²SCAN puts Eu's filled 4f levels too high, which narrows the gap of a compound of divalent Eu or closes it, and its volume can be 5% too small. It also binds trivalent Eu too weakly, by about 0.6 eV for each Eu atom beyond its usual error, in our test against measurement.", "Beside the open 4f shell of trivalent Ce, Eu or Yb, the gap in r²SCAN usually opens at the 4f levels, and was 4 to 8 times too narrow in our tests on five oxides.", "r²SCAN can choose the wrong magnetic order, or give one to a crystal that really has none."], "caution": "Some of these results are doubtful; see the notes after them.", "structure": {"cell": {"a": 8.318, "b": 11.513, "c": 11.387, "beta": 132.95}, "sites": [["Eu", "4e", 0.2127, 0.0591, 0.3441], ["Eu", "4e", 0.2679, 0.5741, 0.1849], ["Cr", "4e", 0.1321, 0.1741, -0.0005], ["Cr", "4e", 0.4019, 0.6902, 0.5395], ["O", "4e", 0.0315, 0.5498, 0.9031], ["O", "4e", 0.0561, 0.5909, 0.6528], ["O", "4e", 0.0949, 0.1886, 0.439], ["O", "4e", 0.1277, 0.1706, 0.1406], ["O", "4e", 0.2148, 0.6197, 0.3679], ["O", "4e", 0.2977, 0.7418, 0.6096], ["O", "4e", 0.3715, 0.1283, 0.0772], ["O", "4e", 0.4002, 0.1015, 0.8255], ["O", "4e", 0.4805, 0.0092, 0.6266], ["O", "4e", 0.4969, 0.7003, 0.0115], ["H", "4e", 0.0404, 0.121, 0.6563], ["H", "4e", 0.4589, 0.5813, 0.8133]], "relaxed_in": "r²SCAN", "starting_structure": "a calculated one from the Materials Project"}, "values": {"refractive_index_at_long_wavelengths": 2.02, "electronic_permittivity": 4.1, "refractive_index_at_589_nm": 2.1, "refractive_index_at_589_nm_by_polarisation": {"along b": 2.07, "at 10° from a": 2.09, "nearly perpendicular to the ab plane": 2.13}, "birefringence_at_long_wavelengths": 0.047, "birefringence_at_589_nm": 0.064, "abbe_number": 16, "onset_of_direct_absorption_at_1_per_μm_eV": 3.17, "onset_above_band_gap_eV": 0.0, "onset_of_direct_absorption_at_10_per_μm_eV": 3.25, "direct_absorption_at_589_nm_per_μm": 0, "efficiency_of_an_ideal_solar_cell_0.5_μm_thick_by_direct_absorption_percent": 3.0}, "ground_state": {"method": "r²SCAN", "program": "dft", "energy_above_hull_meV_per_atom": 0, "magnetic_order": "ferromagnetic", "kind_of_order_is_decided_in_this_method": false}, "notes_on_the_results": {"notes": ["Every transition is moved up by 2.59 eV, which makes the least direct gap 3.17 eV, as in HSE06. That is also its band gap.", "The transition across r²SCAN's least direct gap, at Γ, is weak: its Kane energy 2|p|²/m is 0.13 eV, as a mean over polarisations. Several states lie at each end, and the Kane energy is summed over those at one end. The first transition at that point whose mean Kane energy is 1 eV or more lies 2.58 eV higher. But absorption is strong just above that gap, so the transition across the least direct gap doesn't describe the edge.", "The polarisations' onsets lie close together: their spread, from where one reaches 1 per μm to where all do, is 0.01 eV.", "Up to 10 eV, the mean ε₂, smoothed by 0.1 eV, has peaks of 1.9 at 3.4 eV, 6.1 at 6.0 eV and 4.5 at 7.7 eV.", "Sunlight (AM1.5G) offers 1.1 mA/cm² above the band gap of 3.17 eV, of which a film 500 nm thick on a mirror, with no reflection at its front, absorbs 1.1. With only the radiative loss of a perfect absorber with that gap, a film's efficiency would be 3.0%. That is as uncertain as the absorption near the edge.", "The shift exceeds the gap that it corrects, so the strength of the absorption near the edge is uncertain. Where that absorption is strong, the index is uncertain too, even at long wavelengths. In a magnet one shift for all transitions is crude, and those within an ion's own shell, which colour many such crystals, are missing. r²SCAN misplaces the f levels of Eu, so the transitions from or to them are unreliable.", "The remaining notes are on the crystal's structure and ground state.", "Its Eu has a moment of about 6 μB, which marks it as trivalent, or nearly so. The real trivalent ion has no moment in its ground state, since its orbital moment, which is left out here, cancels its spin. r²SCAN also puts its one empty majority-spin 4f level at or just above the Fermi level, which closes any real gap or makes it far too narrow.", "The magnetic order is undecided, since the lowest states are too close to rank with confidence."]}, "run_times": {"this_property": ["HSE06 single point with band energies (64 atoms, 8 k-points, bands at 6 k-points, spin-polarised): 3.8 min on 32 vCPUs (Intel Xeon).", "r²SCAN single point with independent-particle optics (64 atoms, 60 k-points, 585 bands, k·p interpolation between the k-points, spin-polarised): 14 min on 16 vCPUs (Intel Xeon).", "r²SCAN single point with independent-particle optics, with its SCF unconverged (64 atoms, 60 k-points, 1 k-point for the optics, 216 empty bands, spin-polarised): 37 min on 16 vCPUs (Intel Xeon).", "r²SCAN single point with independent-particle optics (64 atoms, 60 k-points, 1 k-point for the optics, 216 empty bands, spin-polarised): 32 min on 32 vCPUs (Intel Xeon).", "Together these used 33 vCPU-hours."]}}